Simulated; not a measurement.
{"formula": "BaPbMnSe3", "space_group": "Cmcm", "property": "refractive index and optical absorption", "method": {"name": "r²SCAN+rVV10 by independent particles, moved to HSE06's gap, without excitons, local fields, phonons or spin–orbit coupling", "program": "dft", "known_error": "We have no test on magnets, and in our tests on 54 other crystals with direct gaps over 1.2 eV, it missed the refractive index measured below the gap by 3% on average."}, "notes": ["In a magnet one shift for all transitions is crude, and those within an ion's own shell, which colour many such crystals, are missing. If p, d or f levels of Pb form a band edge, spin–orbit coupling mixes them, which can brighten a weak or forbidden transition, though not one that parity forbids, and can shrink the spread between polarisations.", "The onsets share the error of HSE06's gap. In our tests on 44 magnetic insulators of 3d metals, HSE06 missed the measured gap, mostly an edge of absorption, by 0.7 eV on average, and was usually too wide.", "The remaining notes are on the crystal's structure and ground state.", "Without spin–orbit coupling, the gap in r²SCAN+rVV10 of a compound of Pb, Bi or Po can be far wider than the real one, as it is in PbTe and Bi₂Te₃.", "With spin–orbit coupling a gap in r²SCAN+rVV10 is usually too narrow, so it needn't be nearer the real one than the gap without.", "r²SCAN+rVV10 can choose the wrong magnetic order, or give one to a crystal that really has none."], "caution": "Some of these results are doubtful; see the notes after them.", "values": {"refractive_index_at_long_wavelengths": 2.69, "electronic_permittivity": 7.23, "refractive_index_at_589_nm": 3.0, "refractive_index_at_589_nm_by_polarisation": {"along a": 2.97, "along b": 2.85, "along c": 3.19}, "birefringence_at_long_wavelengths": 0.14, "birefringence_at_589_nm": 0.344, "abbe_number": null, "onset_of_direct_absorption_at_1_per_μm_eV": 2.21, "onset_above_band_gap_eV": 0.1, "onset_of_direct_absorption_at_10_per_μm_eV": 3.05, "direct_absorption_at_589_nm_per_μm": 0, "efficiency_of_an_ideal_solar_cell_0.5_μm_thick_by_direct_absorption_percent": 16.2}, "structure": {"cell": {"a": 4.316, "b": 14.176, "c": 11.43}, "sites": [["Ba", "4c", 0, 0.2528, 0.25], ["Pb", "4a", 0, 0, 0], ["Mn", "4c", 0, 0.5337, 0.25], ["Se", "4c", 0, 0.9307, 0.25], ["Se", "8f", 0, 0.358, 0.5761]], "relaxed_in": "r²SCAN+rVV10", "starting_structure": "a calculated one from the Open Quantum Materials Database"}, "ground_state": {"method": "r²SCAN+rVV10", "program": "dft", "energy_above_hull_meV_per_atom": 54, "magnetic_order": "antiferromagnetic"}, "notes_on_the_results": {"notes": ["Every transition is moved up by 0.43 eV, which makes the least direct gap 2.20 eV, as in HSE06. The band gap in HSE06 is 2.10 eV, and without phonons nothing is absorbed between the two.", "The transition across r²SCAN+rVV10's least direct gap is weak: its Kane energy 2|p|²/m is 0.92 eV, as a mean over polarisations (0.00 along a, 0.00 along b and 2.8 along c). The first transition at that point whose mean Kane energy is 1 eV or more lies 1.38 eV higher.", "Some polarisation reaches 1 per μm at 2.20 eV, and at 2.81 eV all of them do, a spread of 0.61 eV. By axis, it is first reached at 2.78 eV along a, 2.76 eV along b and 2.20 eV along c.", "Up to 9 eV, the mean ε₂, smoothed by 0.1 eV, has a peak of 13 at 5.0 eV.", "The mean index rises by 0.2507 from 656 to 486 nm, for an Abbe number of 8.0, which doesn't count, since the crystal absorbs at or near those wavelengths.", "Sunlight (AM1.5G) offers 12.4 mA/cm² above the band gap of 2.10 eV, of which a film 500 nm thick on a mirror, with no reflection at its front, absorbs 9.8 by direct transitions. With only the radiative loss of a perfect absorber with that gap, a film's efficiency would be 16.2%.", "The order of its spins splits polarisations that the given structure makes alike, so the spread of the onsets is unsure, and the birefringence may owe something to that order.", "Spin–orbit coupling, which is left out, narrows the band gap by an estimated 0.22 eV, and may move the onsets by as much. The absorption at 589 nm could then be much stronger.", "The remaining notes are on the crystal's structure and ground state.", "The ground state's band edges weren't searched for again with spin–orbit coupling, so its gap with that may be too wide."]}, "run_times": {"this_property": ["HSE06 single point with band energies (24 atoms, 12 k-points, bands at 9 k-points, spin-polarised): 92 s on 32 vCPUs (Intel Xeon).", "PBEsol+U single point (24 atoms, 4 k-points, spin-polarised): 22 s on 4 vCPUs (Intel Xeon).", "HSE06 single point (24 atoms, 12 k-points, spin-polarised): 40 s on 32 vCPUs (Intel Xeon).", "r²SCAN+rVV10 single point with independent-particle optics (24 atoms, 60 k-points, 337 bands, k·p interpolation between the k-points, spin-polarised): 4.7 min on 16 vCPUs (Intel Xeon).", "r²SCAN+rVV10 single point with independent-particle optics (24 atoms, 60 k-points, 1 k-point for the optics, 85 empty bands, spin-polarised): 1.8 min on 16 vCPUs (Intel Xeon).", "Together these used 2.9 vCPU-hours."]}}